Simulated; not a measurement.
{"material": "amorphous Si₅₁Al₄₉ oxynitride with 12% N", "family": "silicate glasses and oxynitrides", "design": {"base": "Si", "second": "Al", "second_percent": 49, "third": null, "third_percent": 0, "fourth": null, "fourth_percent": 0, "nitrogen": 12}, "nominal_atomic_percent": {"Al": 18.45, "N": 7.48, "O": 54.86, "Si": 19.2}, "method": "One cell of this glass, which learned potentials quenched from the melt and DFT then relaxed. One cell's values scatter about the glass's. Springs kept the hot anions from pairing. So fast a quench leaves more disorder than a real glass has, and the composition may really crystallise or unmix. VASP then calculated the cells in r²SCAN+rVV10 at one k-point, without spin. A learned potential proposes how the ions follow a strain or a field, and directions in which it slides are pinned. That can leave one cell's modulus a fifth too high. The moduli are Voigt's averages, an upper bound. Neighbours are counted within 1.32 times the cation's usual distance to its three nearest anions, and their means are over the cations. The mean bond length averages each kind of bond's median. The formation energy is from the elements' crystals and molecules, with no correction. The electrons' responses are plain r²SCAN's. The spectrum is of independent electrons on a finer mesh, with the empty bands raised by HSE06's shift. Tauc's line is fitted where α is 30,000 to 200,000 per cm, and no gap is given where it ends well below the cells' lowest transitions. The index is at 633 nm, from ε∞ in a finite field, with that spectrum's dispersion.", "check_against_measurements": {"summary": "Against measurements on dense films and bulk glasses of oxides and oxynitrides, this method's mean error, and its root-mean-square error in a change, were: density 1% low and 5% (45 cases); Young's modulus 18% low and 21% (29 cases); index 1% high and 3% (34 cases); dielectric constant κ 3% low and 37% (76 cases); Tauc gap 13% low and 23% (31 cases, and 1 with no value). Over amorphous materials of all sorts, they were 1% high and 2% for 50 bond lengths, and 1% high and 13% for 53 coordination numbers. No formation energy or thermal conductivity was compared.", "properties": {"density": {"bar": "met", "least_change_taken_as_resolved": "12%"}, "Young's modulus": {"bar": "missed, with an error in a change of 21% (23% among films), against a bar of 11% and 64% for predicting no change", "least_change_taken_as_resolved": "26%"}, "refractive index": {"bar": "missed, with an error in a change of 4.1% among films, against a bar of 3.5% and 19% for predicting no change", "least_change_taken_as_resolved": "7%"}, "dielectric constant κ": {"bar": "missed, with an error in a change of 37% (45% among films), against a bar of 15% and 90% for predicting no change", "least_change_taken_as_resolved": "45%"}, "Tauc gap": {"bar": "missed, with an error in a change of 23%, against a bar of 9% and 39% for predicting no change", "least_change_taken_as_resolved": "26%"}, "mean bond length": {"bar": "missed, with an error in a change of 2.7% among films, against a bar of 2% and 22% for predicting no change", "least_change_taken_as_resolved": "4%"}, "mean coordination number": {"bar": "missed, with an error in a change of 13% (15% among films), against a bar of 10% and 69% for predicting no change", "least_change_taken_as_resolved": "17%"}}}, "atoms_in_the_cell": {"Al": 18, "N": 8, "O": 53, "Si": 19}, "density_g_per_cm3": 2.597, "youngs_modulus_gpa": 104.741, "mean_coordination": 4.027, "mean_bond_length_angstrom": 1.717, "formation_energy_ev_per_atom": -2.758, "static_dielectric_constant": 5.715, "refractive_index": 1.602, "tauc_gap_ev": 5.901, "bulk_modulus_gpa": 69.453, "shear_modulus_gpa": 41.942, "electronic_dielectric_constant": 2.529, "hse06_gap_between_levels_at_gamma_ev": 5.076, "failures": [], "structure_from_the_learned_potential": {"cubic_cell_side_angstrom": 10.813, "positions_angstrom": {"Al": [[9.059, 4.012, 2.576], [7.905, 8.836, 6.869], [6.835, 3.683, 6.578], [7.069, 2.332, 3.848], [3.798, 3.513, 6.81], [3.99, 8.807, 6.533], [1.39, 10.801, 2.785], [4.045, 3.643, 3.668], [10.186, 10.595, 8.815], [2.156, 8.322, 4.373], [7.455, 8.387, 3.697], [2.8, 4.011, 9.449], [10.497, 8.732, 2.4], [6.898, 0.962, 8.534], [10.693, 8.119, 7.87], [6.641, 5.146, 3.984], [0.179, 4.034, 9.994], [1.772, 6.727, 9.8]], "N": [[9.504, 8.116, 6.536], [9.492, 3.236, 9.349], [7.148, 7.858, 8.194], [3.164, 5.676, 10.137], [4.804, 5.171, 4.276], [0.883, 9.736, 7.95], [1.478, 1.22, 1.493], [9.259, 8.415, 3.681]], "O": [[5.324, 3.001, 6.34], [6.449, 8.813, 2.354], [6.569, 6.906, 4.357], [3.6, 2.963, 8.42], [0.514, 2.708, 4.709], [1.67, 8.404, 10.107], [9.425, 8.894, 9.086], [6.916, 5.353, 7.005], [0.042, 0.121, 10.301], [2.965, 3.372, 2.348], [5.083, 7.465, 0.459], [9.715, 4.772, 1.111], [0.271, 5.835, 10.258], [7.556, 2.454, 7.69], [1.105, 6.788, 7.989], [3.025, 5.152, 6.879], [3.84, 7.812, 4.625], [9.515, 3.42, 6.488], [10.372, 7.491, 1.258], [9.742, 2.037, 0.824], [0.739, 7.495, 4.87], [7.258, 10.596, 7.209], [5.683, 3.011, 2.743], [7.221, 8.954, 10.687], [7.369, 4.885, 2.368], [6.638, 0.954, 4.746], [7.287, 3.075, 0.393], [9.748, 4.675, 4.016], [5.568, 5.949, 9.135], [1.65, 1.097, 6.467], [1.516, 9.04, 2.891], [2.43, 9.389, 5.795], [0.559, 5.055, 5.997], [2.252, 0.73, 4.042], [8.107, 0.952, 9.817], [5.102, 7.167, 6.574], [3.898, 1.831, 0.403], [2.905, 10.752, 9.735], [1.709, 3.324, 10.748], [7.12, 9.218, 5.267], [3.096, 2.968, 5.131], [5.309, 4.817, 0.704], [9.801, 1.027, 7.676], [7.293, 3.784, 4.866], [8.446, 2.435, 2.884], [10.464, 10.492, 2.073], [5.373, 0.785, 9.227], [1.207, 4.278, 8.494], [0.054, 10.023, 5.27], [4.926, 10.135, 0.564], [8.577, 6.69, 10.323], [4.884, 10.226, 6.133], [3.449, 8.701, 8.173]], "Si": [[10.448, 3.966, 5.254], [9.841, 6.254, 0.451], [4.748, 6.042, 10.541], [2.301, 9.439, 9.036], [4.307, 0.477, 10.366], [10.221, 8.427, 5.063], [10.792, 0.807, 0.893], [2.54, 2.431, 1.118], [1.217, 10.347, 6.367], [1.485, 5.336, 7.249], [8.036, 8.07, 9.62], [4.958, 6.68, 4.931], [9.238, 2.529, 7.812], [8.592, 2.335, 10.522], [6.373, 3.888, 1.451], [6.197, 6.539, 7.784], [5.893, 8.851, 0.844], [6.365, 10.606, 5.767], [1.863, 1.892, 5.049]]}}, "structure_relaxed_by_dft": {"cubic_cell_side_angstrom": 10.816, "positions_angstrom": {"Al": [[9.063, 4.021, 2.57], [7.907, 8.855, 6.881], [6.849, 3.685, 6.581], [7.072, 2.322, 3.841], [3.81, 3.493, 6.826], [3.977, 8.798, 6.526], [1.397, 10.79, 2.777], [4.043, 3.646, 3.667], [10.181, 10.597, 8.827], [2.144, 8.324, 4.381], [7.447, 8.388, 3.706], [2.801, 4.016, 9.47], [10.486, 8.736, 2.398], [6.905, 0.98, 8.528], [10.689, 8.113, 7.87], [6.639, 5.145, 3.981], [0.18, 4.037, 10.0], [1.763, 6.734, 9.808]], "N": [[9.495, 8.107, 6.546], [9.501, 3.243, 9.341], [7.139, 7.874, 8.204], [3.154, 5.685, 10.161], [4.804, 5.169, 4.271], [0.876, 9.737, 7.957], [1.48, 1.214, 1.494], [9.254, 8.406, 3.683]], "O": [[5.345, 2.968, 6.395], [6.433, 8.825, 2.368], [6.565, 6.905, 4.356], [3.571, 2.949, 8.435], [0.553, 2.717, 4.696], [1.668, 8.411, 10.115], [9.422, 8.898, 9.093], [6.926, 5.356, 7.01], [0.038, 0.112, 10.312], [2.965, 3.377, 2.35], [5.086, 7.473, 0.462], [9.714, 4.779, 1.106], [0.26, 5.843, 10.251], [7.579, 2.456, 7.684], [1.117, 6.799, 7.991], [3.05, 5.142, 6.882], [3.822, 7.804, 4.653], [9.542, 3.411, 6.474], [10.353, 7.515, 1.231], [9.755, 2.049, 0.818], [0.735, 7.494, 4.891], [7.247, 10.61, 7.208], [5.686, 3.021, 2.739], [7.23, 8.957, 10.708], [7.371, 4.894, 2.366], [6.627, 0.942, 4.726], [7.297, 3.084, 0.383], [9.772, 4.671, 4.006], [5.561, 5.956, 9.135], [1.658, 1.094, 6.457], [1.506, 9.026, 2.891], [2.419, 9.394, 5.799], [0.578, 5.058, 6.004], [2.273, 0.721, 4.026], [8.117, 0.957, 9.81], [5.11, 7.17, 6.578], [3.895, 1.836, 0.404], [2.91, 10.757, 9.725], [1.701, 3.333, 10.764], [7.116, 9.213, 5.276], [3.13, 2.953, 5.138], [5.316, 4.824, 0.694], [9.825, 1.024, 7.675], [7.285, 3.78, 4.864], [8.448, 2.444, 2.877], [10.469, 10.496, 2.08], [5.387, 0.798, 9.234], [1.218, 4.3, 8.51], [0.037, 10.02, 5.274], [4.923, 10.143, 0.562], [8.559, 6.686, 10.322], [4.875, 10.214, 6.125], [3.439, 8.697, 8.169]], "Si": [[10.479, 3.968, 5.247], [9.834, 6.26, 0.44], [4.742, 6.05, 10.543], [2.294, 9.443, 9.034], [4.309, 0.485, 10.362], [10.205, 8.415, 5.068], [10.794, 0.808, 0.898], [2.534, 2.433, 1.122], [1.201, 10.35, 6.371], [1.506, 5.342, 7.254], [8.032, 8.076, 9.625], [4.956, 6.672, 4.937], [9.26, 2.529, 7.804], [8.603, 2.343, 10.516], [6.376, 3.892, 1.443], [6.202, 6.546, 7.789], [5.892, 8.86, 0.85], [6.355, 10.605, 5.762], [1.891, 1.882, 5.04]]}}, "run_times": ["melt and quench on the learned potential PET-MAD-S 1.6, 6 runs (98 to 101 atoms): 3,196 to 4,171 s each on 4 vCPUs (Intel Xeon).", "r²SCAN+rVV10 relaxation in VASP, 6 runs (98 to 101 atoms): 243 to 349 s each on 16 vCPUs (AMD EPYC, Intel Xeon).", "r²SCAN response to a field in VASP, 4 runs (98 to 101 atoms): 453 to 947 s each on 16 vCPUs (AMD EPYC, Intel Xeon).", "r²SCAN+rVV10 force constants in VASP, 4 runs (98 to 101 atoms): 341 to 518 s each on 16 vCPUs (AMD EPYC, Intel Xeon).", "r²SCAN+rVV10 elastic constants in VASP, 6 runs (98 to 101 atoms): 494 to 1,054 s each on 16 vCPUs (AMD EPYC, Intel Xeon).", "HSE06 levels in VASP, 4 runs (98 to 101 atoms): 88 to 129 s each on 16 vCPUs (AMD EPYC, Intel Xeon).", "r²SCAN optical spectrum in VASP, 4 runs (98 to 101 atoms): 319 to 586 s each on 16 vCPUs (AMD EPYC, Intel Xeon)."]}